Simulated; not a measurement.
{"formula": "Co3PtAl4", "space_group": "P4/mmm", "property": "plasma frequency and Fermi velocity", "method": {"name": "r²SCAN", "program": "The DFT code and BoltzTraP2 26.3.1", "known_error": "In our tests on 28 metals, its plasma frequencies missed the measured ones by 13% in the median and were mostly too high, most of all in the magnets Fe and FeSn, at 1.7 and 2.6 times the measured."}, "notes": ["BoltzTraP2 interpolated the bands from 189 irreducible k-points. The sums over the Fermi surface are at 300 K, without spin–orbit coupling. The plasma frequency is Drude's, unscreened. All electrons are taken to have one mean free path λ, which isn't calculated. Correlations that make electrons heavier are left out.", "These are the figures of the magnetic order that is given, and can change much with that order.", "The remaining notes are on the crystal's structure and ground state.", "r²SCAN puts the magnetic metals Cr, Fe and Co too low in energy beside many of their compounds, so one that has been made can seem unstable, most of all where that element is among its competing phases.", "r²SCAN can give a metal moments that are too large, or that the real one lacks, and can choose the wrong order."], "values": {"plasma_frequency_eV": 4.94, "rms_fermi_velocity_1e5_m_per_s": 7.21, "resistivity_times_mean_free_path_1e-16_ohm_m2": 15.1, "lowest_plasma_frequency_eV": 3.89, "highest_plasma_frequency_eV": 5.39, "resistivity_times_mean_free_path_along_best_axis_1e-16_ohm_m2": 12.9, "resistivity_times_mean_free_path_along_worst_axis_1e-16_ohm_m2": 23.3, "spin_polarisation_of_current_percent": 0}, "structure": {"cell": {"a": 4.119, "c": 5.796}, "sites": [["Co", "1a", 0, 0, 0], ["Co", "1b", 0, 0, 0.5], ["Co", "1c", 0.5, 0.5, 0], ["Pt", "1d", 0.5, 0.5, 0.5], ["Al", "4i", 0, 0.5, 0.2357]], "relaxed_in": "r²SCAN", "starting_structure": "a calculated one from the Alexandria database"}, "ground_state": {"method": "r²SCAN", "program": "dft", "energy_above_hull_meV_per_atom": 2, "magnetic_order": "ferrimagnetic", "kind_of_order_is_decided_in_this_method": false}, "notes_on_the_results": {"notes": ["The plasma frequency is 5.39 eV in the ab plane and 3.89 along c, with a root mean square of 4.94.", "The resistivity times λ is 12.9 × 10⁻¹⁶ Ω m² in the ab plane and 23.3 along c, with a harmonic mean of 15.1.", "The mean plasma frequency is 3.50 eV for the majority spin and 3.49 eV for the minority spin, which add in squares. In these sums the two spins have 0.11 and 0.11 states per eV and atom, with root-mean-square velocities of 7.11 and 7.32 × 10⁵ m/s. With one relaxation time, the current's spin polarisation is 0%."]}, "run_times": {"this_property": ["r²SCAN single point with band energies, 3 runs (8 atoms, 864 k-points, spin-polarised): from 10 s (bands at 84 k-points) to 14 s (bands at 320 k-points) on 16 vCPUs (AMD EPYC), summing to 34 s.", "BoltzTraP2, band interpolation and Boltzmann transport, 2 runs (8 atoms, 9 bands): 15 s (84 irreducible k-points) and 15 s (189 irreducible k-points) on 4 vCPUs (AMD EPYC).", "Together these used 11 vCPU-minutes."]}}